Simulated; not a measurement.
{"series": "TaI2* + H* → TaI* + HI*, on the clean faces of conductors", "what_changes": "the face", "about": "These values are gathered from the members' own records, and the series may have further members that aren't given here. A pair of members is compared in the methods that have both. The methods disagree on it if two put it in opposite orders, each by more than any stated margin, and it's otherwise too close to tell if one is within that margin. Signs are counted likewise. A percentage is null where the mean size is within the margin. Agreement between methods doesn't show that they're right.", "quantities": [{"quantity": "the reaction's energy, in eV", "methods_and_checks": ["Plane-wave PAW DFT. rev-vdW-DF2 made the structures and vibrations, from starts that learned potentials proposed, and r²SCAN+rVV10, optB88-vdW and RPBE are single points on those structures. optB88-vdW is close kin to rev-vdW-DF2, so their agreement shows little, and RPBE has no dispersion, so it binds large fragments too weakly. A star marks what is adsorbed. Each fragment is alone in its cell on a clean face, where a film that grows is crowded and rough. Energies are electronic, with no zero-point energy unless they say so. Against 9 binding energies of H, O and small molecules on Ru, Rh and Ir, derived from measurements, the mean absolute error was 0.33 eV (29% of the mean size) in rev-vdW-DF2, 0.49 (43%) in r²SCAN+rVV10, 0.33 (29%) in optB88-vdW and 0.29 (25%) in RPBE. In rev-vdW-DF2, all of them were too strong. RPBE's error is mostly that of NH₃ and two alkanes, which it binds too weakly or not at all. In rev-vdW-DF2, 7 differences between them of over 0.2 eV (0.61 on average) were 25% off, and 100% had the right sign. So rev-vdW-DF2 missed our pass mark (0.2 eV and 25%, with differences under 50% off and 85% right in sign). Trends between faces are barely tested. No measured case had a halogen, a precursor or a large ligand, or was on Mo or a compound. In all 26 whole reactions that were checked against tabulated enthalpies (of metal halides, carbonyls and RuO₄), all four methods put the way from the gaseous precursor to the film too far uphill, by a mean 1.6 to 1.9 eV a molecule (47% to 57% of the mean size). Their spread doesn't show this error, and how it's shared among the steps is unknown."], "members": [{"member": "Al₃Ta(110)", "rev-vdW-DF2": 1.9, "r²SCAN+rVV10": 2.03, "optB88-vdW": 1.92, "RPBE": 1.74}, {"member": "TaSi₂(10-12)", "note": "TaI2* moves an atom of the slab by 1.56 Å, so it doesn't simply lie on the face as that was cut.", "rev-vdW-DF2": 1.63, "r²SCAN+rVV10": 1.7, "optB88-vdW": 1.53, "RPBE": 0.83}, {"member": "ε-TaN(10-11)", "rev-vdW-DF2": 2.38, "r²SCAN+rVV10": 2.49, "optB88-vdW": 2.32, "RPBE": 1.98}], "agreement": {"margin": 0.05, "all methods but RPBE": {"on_each_member's_sign": {"agree": 3, "disagree": 0}, "on_each_pair's_order": {"agree": 3, "disagree": 0}}, "all methods": {"on_each_member's_sign": {"agree": 3, "disagree": 0}, "on_each_pair's_order": {"agree": 3, "disagree": 0}}, "r²SCAN+rVV10 against rev-vdW-DF2": {"on_each_member's_sign": {"agree": 3, "disagree": 0}, "on_each_pair's_order": {"agree": 3, "disagree": 0}, "mean_difference": 0.103, "mean_absolute_difference_as_percent_of_the_mean_size": 5.2, "mean_absolute_difference_in_changes_between_members_as_percent_of_their_mean_size": 8.0}, "optB88-vdW against rev-vdW-DF2": {"on_each_member's_sign": {"agree": 3, "disagree": 0}, "on_each_pair's_order": {"agree": 3, "disagree": 0}, "mean_difference": -0.0467, "mean_absolute_difference_as_percent_of_the_mean_size": 3.0, "mean_absolute_difference_in_changes_between_members_as_percent_of_their_mean_size": 16.0}, "RPBE against rev-vdW-DF2": {"on_each_member's_sign": {"agree": 3, "disagree": 0}, "on_each_pair's_order": {"agree": 3, "disagree": 0}, "mean_difference": -0.453, "mean_absolute_difference_as_percent_of_the_mean_size": 23.0, "mean_absolute_difference_in_changes_between_members_as_percent_of_their_mean_size": 85.3}}}, {"quantity": "the barrier, as the rise from the reactants to the highest of them, the top and the products, in eV", "methods_and_checks": ["Plane-wave PAW DFT. rev-vdW-DF2 made the structures and vibrations, from starts that learned potentials proposed, and r²SCAN+rVV10, optB88-vdW and RPBE are single points on those structures. optB88-vdW is close kin to rev-vdW-DF2, so their agreement shows little, and RPBE has no dispersion, so it binds large fragments too weakly. A star marks what is adsorbed. Each fragment is alone in its cell on a clean face, where a film that grows is crowded and rough. Energies are electronic, with no zero-point energy unless they say so. Against 15 barriers of small molecules on Ru, Rh, Ir and NiAl, derived from measurements (three are those of functionals that match molecular beams, one of them RPBE), the mean absolute error was 0.41 eV (46% of the mean size) in rev-vdW-DF2, 0.50 (55%) in r²SCAN+rVV10, 0.35 (39%) in optB88-vdW and 0.16 (18%) in RPBE. On average rev-vdW-DF2 put the 7 from the gas 0.56 eV (77%) too low, the 5 splittings on the surface 0.29 eV (31%) too low and the 3 recombinations 0.28 eV (22%) too high. In rev-vdW-DF2, 29 differences between them of over 0.2 eV (0.87 on average) were 58% off, and 86% had the right sign. So rev-vdW-DF2 missed our pass mark (0.2 eV and 25%, with differences under 50% off and 85% right in sign). RPBE met it. Trends between faces are barely tested. No measured case had a halogen, a precursor or a large ligand, or was on Mo or a silicide. In all 26 whole reactions that were checked against tabulated enthalpies (of metal halides, carbonyls and RuO₄), all four methods put the way from the gaseous precursor to the film too far uphill, by a mean 1.6 to 1.9 eV a molecule (47% to 57% of the mean size). Their spread doesn't show this error, and how it's shared among the steps is unknown."], "members": [{"member": "Al₃Ta(110)", "note": "On the lowest proposed path DFT found no saddle, and its products relaxed straight back to the reactants. The path may rise further, so the barrier is a lower bound for it.", "rev-vdW-DF2": 1.98, "r²SCAN+rVV10": 2.06, "optB88-vdW": 2.01, "RPBE": 1.86}, {"member": "TaSi₂(10-12)", "note": "TaI2* moves an atom of the slab by 1.56 Å, so it doesn't simply lie on the face as that was cut.", "rev-vdW-DF2": 1.66, "r²SCAN+rVV10": 1.74, "optB88-vdW": 1.57, "RPBE": 0.96}, {"member": "ε-TaN(10-11)", "note": "On the lowest proposed path DFT found no saddle, and its products relaxed straight back to the reactants. The path may rise further, so the barrier is a lower bound for it.", "r²SCAN+rVV10": 3.13, "optB88-vdW": 2.94, "RPBE": 2.55}]}]}